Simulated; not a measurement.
{"reaction": "Si(NHiPr)(NMe2)3 → Si(NH2)(NMe2)3 + propene", "what": "Loss of an alkene from NHiPr in tris(dimethylamino)(isopropylamino)silane, in the gas", "ligands": {"NHiPr": "isopropylamido", "NMe2": "dimethylamido", "NH2": "amido"}, "about": "Each species is calculated as one uncharged molecule in vacuum, in its lowest form found, whatever its form in a real solid, liquid or vapour. Molecules are chosen to fill series, and some have never been made.", "series": ["Loss of an alkene from NHiPr in M(NHiPr)(NMe2)3, in the gas", "Loss of an alkene from X in Si(NMe2)3X, in the gas", "Loss of an alkene from NHiPr in Si(NHiPr)Z3, in the gas"], "method": {"program": "The DFT code, in Gaussian basis sets, with all electrons and scalar relativity (X2C).", "structures": "Shapes, conformers and spins were searched with the learned potential OrbMol-v2. The lowest few of each spin were then relaxed in PBE0-D3(BJ), which also gave the harmonic vibrations. That used x2c-TZVPPall on C and H, and the energies' basis on other atoms.", "energies": "Single points on those structures, each with a search for lower electronic states, in x2c-TZVPPall (quadruple zeta from K on) with added diffuse functions, and with no counterpoise correction. Open shells are unrestricted, and so is a singlet where that lowers it. Each species has the spin that is lowest in ωB97M-V, which is the main method. ωB97M(2) is a double hybrid.", "CCSD(T)": "On restricted Hartree–Fock orbitals, in x2c-TZVPPall, plus MP2's change on going to x2c-QZVPPall with added diffuse functions. Hf to Hg instead have cc-pwCVTZ-PP and cc-pwCVQZ-PP, with core potentials. The valence is correlated, with any shells just under it, and the rest is frozen. It isn't extrapolated to a complete basis.", "thermal_terms": "An ideal gas at 1 bar, of rigid rotors with PBE0-D3(BJ)'s unscaled harmonic vibrations. The entropy of modes under about 100 cm⁻¹ is damped by Grimme's formula. Only one conformer counts, so entropies and free energies of floppy molecules are rough. All the methods share these terms, and the spin–orbit shift.", "charges_and_bond_orders": "Intrinsic charges and spin populations come from the DFT code's own form of intrinsic atomic orbitals, and bond orders are Wiberg–Mayer indices in similar orbitals.", "spin_orbit_coupling": "Only degenerate radicals' first-order lowering is counted, from their PBE0 orbitals, or for a free atom from the DFT code's built-in PBE atom."}, "check_against_measurements": "This kind of step is unchecked, as the check had no such case. On 16 measured enthalpies of reductive elimination (of H2, CH4, SiH4 or a halogen, mostly from groups 13 and 14), ωB97M-V is off by a mean of 11 kJ/mol (3.7%), and passes the marks that were set beforehand.", "check_of_the_search": "Of 139 random reactions that were searched again, with 2.5 times the effort and other random starts, 0 of 263 species and 2 of 32 saddles came out over 4 kJ/mol lower. The largest fall in a barrier was 41 kJ/mol (13%). The reaction enthalpies moved by a mean of 0.1 kJ/mol (0.04%). That leaves out 1 whose repeat hadn't ended.", "products_less_reactants": {"enthalpy_at_298_K_kJ_per_mol": {"ωB97M-V": 71.6, "PBE0-D3(BJ)": 80.6, "r²SCAN-D4": 71.7, "ωB97M(2)": 72.9, "CCSD(T)": 68.8}, "agreement": "The 5 values agree on its sign. They span 12 kJ/mol, or 16% of ωB97M-V's.", "its_parts_kJ_per_mol": {"ωB97M-V electronic energy": 82.8, "spin–orbit shift": 0.0, "PBE0-D3(BJ) zero-point energy": -14.3, "heating to 298 K": 3.1}, "PBE0-D3(BJ)_entropy_at_298_K_J_per_mol_K": 194, "ωB97M-V_Gibbs_energy_at_1_bar_kJ_per_mol": {"298 K": 14, "500 K": -27, "700 K": -69}, "D3(BJ)_dispersion's_part_of_PBE0's_value_kJ_per_mol": 19.6}, "barrier": {"path": "One step, in the reactant's spin, in which a hydrogen moves from the alkyl group's second carbon to the ligand's donor atom, whose bond to that group breaks. No other mechanism was searched, and one may be faster.", "search": "It's the lowest found in 48 tries with the learned potential OrbMol-v2, refined in PBE0-D3(BJ). Only the potential's own saddle, which lies close by, was followed downhill to both sides.", "check_against_measurements": "This kind of step is unchecked, as the check had no such case. A check on 9 measured activation energies (of β-hydride elimination from alkyls of B, Al and Ga, and of the decay of SiH4, Si2H6 and GeH4) missed its marks, as only 5 gave a saddle in PBE0. With ωB97M-V added for such saddles, 9 of the same cases give one, and ωB97M-V is off by a mean of 10 kJ/mol (6.3%), and most on Si2H6, whose saddle lies under its products. Its changes between like molecules are 83% off, and too few are clear for a verdict.", "from_the_separate_reactants_to_the_saddle_without_tunnelling": {"enthalpy_at_298_K_kJ_per_mol": {"ωB97M-V": 292.0, "PBE0-D3(BJ)": 288.3, "r²SCAN-D4": 284.2, "ωB97M(2)": 293.7, "CCSD(T)": 292.6}, "agreement": "The 5 values agree on its sign. They span 9 kJ/mol, or 3% of ωB97M-V's.", "its_parts_kJ_per_mol": {"ωB97M-V electronic energy": 305.6, "spin–orbit shift": 0.0, "PBE0-D3(BJ) zero-point energy": -13.5, "heating to 298 K": -0.1}, "PBE0-D3(BJ)_entropy_at_298_K_J_per_mol_K": 1, "ωB97M-V_Gibbs_energy_at_1_bar_kJ_per_mol": {"298 K": 292, "500 K": 292, "700 K": 292}, "D3(BJ)_dispersion's_part_of_PBE0's_value_kJ_per_mol": -3.0}, "saddle_in_PBE0-D3(BJ)": {"imaginary_wavenumber_cm⁻¹": 549, "breaking": [{"bond": "C–H", "length_Å": 1.816, "order": 0.23}, {"bond": "N–C", "length_Å": 1.578, "order": 0.81}], "forming": [{"bond": "N–H", "length_Å": 1.099, "order": 0.62}], "moving_hydrogen's_intrinsic_charge_e": 0.3, "centre's_intrinsic_charge_e": 1.5, "atoms_Å": "Si 0.000 0.000 0.000; C 3.449 1.119 -0.141; C 2.512 0.816 -1.257; C 2.728 1.633 -2.511; N 1.133 1.258 -0.630; H 3.707 0.252 0.469; H 1.756 1.703 0.160; H 4.351 1.641 -0.460; H 2.368 -0.237 -1.525; H 1.903 1.547 -3.223; H 2.863 2.686 -2.249; H 3.638 1.296 -3.008; H 0.679 1.989 -1.174; C 1.073 -0.973 2.334; N 0.847 -1.153 0.918; C 1.730 -2.137 0.333; H 0.981 -1.932 2.857; H 2.071 -0.566 2.539; H 0.335 -0.292 2.756; H 1.590 -3.110 0.820; H 2.784 -1.854 0.440; H 1.520 -2.260 -0.729; C -1.198 -2.153 -1.264; N -0.707 -0.798 -1.330; C -1.121 -0.110 -2.527; H -2.294 -2.188 -1.336; H -0.797 -2.759 -2.086; H -0.907 -2.619 -0.323; H -0.744 -0.619 -3.423; H -2.215 -0.059 -2.609; H -0.743 0.912 -2.547; C -2.466 0.468 1.092; N -1.109 0.926 0.913; C -0.757 2.003 1.806; H -3.175 1.292 0.950; H -2.635 0.056 2.096; H -2.706 -0.309 0.364; H -1.376 2.888 1.615; H -0.903 1.724 2.859; H 0.288 2.292 1.691"}}, "rates": {"method": "Transition-state theory for this one path, with no tunnelling or recrossing. It's capped where the step or its reverse would outrun the collisions of hard spheres 5 Å across. It's the forward rate alone, in the high-pressure limit, so a small molecule at a reactor's pressure can be far slower, and a surface far faster. The rates aren't checked against measurements, and an error of 10 kJ/mol changes one 8-fold at 300 °C. The methods share their entropies, whose error can be tenfold too, and isn't in the spread.", "200 °C": {"log10_of_the_rate_per_s": {"ωB97M-V": -19.2, "PBE0-D3(BJ)": -18.8, "r²SCAN-D4": -18.4, "ωB97M(2)": -19.4, "CCSD(T)": -19.3}, "spread_across_methods_in_powers_of_ten": 1.0, "in_ωB97M-V": {"set_by": "the saddle", "ΔH_kJ_per_mol": 292, "log10_of_the_prefactor_of_exp(−ΔH/RT)_per_s": 13.0}}, "300 °C": {"log10_of_the_rate_per_s": {"ωB97M-V": -13.5, "PBE0-D3(BJ)": -13.2, "r²SCAN-D4": -12.8, "ωB97M(2)": -13.7, "CCSD(T)": -13.6}, "spread_across_methods_in_powers_of_ten": 0.9, "in_ωB97M-V": {"set_by": "the saddle", "ΔH_kJ_per_mol": 292, "log10_of_the_prefactor_of_exp(−ΔH/RT)_per_s": 13.1}}, "400 °C": {"log10_of_the_rate_per_s": {"ωB97M-V": -9.5, "PBE0-D3(BJ)": -9.2, "r²SCAN-D4": -8.9, "ωB97M(2)": -9.6, "CCSD(T)": -9.6}, "spread_across_methods_in_powers_of_ten": 0.7, "in_ωB97M-V": {"set_by": "the saddle", "ΔH_kJ_per_mol": 292, "log10_of_the_prefactor_of_exp(−ΔH/RT)_per_s": 13.1}}}, "species": [{"species": "Si(NHiPr)(NMe2)3", "name": "tris(dimethylamino)(isopropylamino)silane", "formula": "C9H26N4Si", "spin": "singlet", "starts_relaxed": {"by the learned potential": 44, "by DFT, until clearly higher": 2}, "in_PBE0-D3(BJ)": {"bonds_to_the_centre": [{"ligand": "NHiPr", "count": 1, "distances_Å": {"Si–N": 1.715}, "bond_order": 0.83, "relaxed_force_constant_N_per_m": 411, "ligand's_intrinsic_charge_e": -0.36}, {"ligand": "NMe2", "count": 3, "distances_Å": {"Si–N": 1.72}, "bond_order": 0.8, "relaxed_force_constant_N_per_m": 414, "ligand's_intrinsic_charge_e": -0.38}], "angles_degrees": {"N–Si–N": [104, 105, 111, 112, 113]}, "centre's_charge_e": {"intrinsic": 1.49, "Bader": 3.16}, "dipole_moment_D": 0.29, "highest_filled_level_eV": -5.85, "orbital_gap_eV": 5.59, "zero_point_energy_kJ_per_mol": 946.5, "entropy_at_298_K_J_per_mol_K": 597, "strongest_harmonic_infrared_bands_[cm⁻¹,km/mol]": [[1023, 381], [1330, 214], [2966, 198], [2974, 429], [3007, 309]], "atoms_Å": "Si 0.000 0.000 0.000; C 3.414 2.101 -0.380; C 2.521 0.953 -0.821; C 2.666 0.685 -2.315; N 1.147 1.201 -0.426; H 4.458 1.916 -0.638; H 3.342 2.253 0.698; H 3.110 3.030 -0.874; H 2.840 0.054 -0.284; H 2.035 -0.153 -2.617; H 2.358 1.563 -2.891; H 3.700 0.454 -2.581; H 0.814 2.113 -0.701; C 0.891 -1.304 2.272; N 0.738 -1.306 0.841; C 1.514 -2.330 0.191; H 0.620 -2.279 2.697; H 1.924 -1.089 2.582; H 0.243 -0.553 2.724; H 1.205 -3.332 0.519; H 2.588 -2.237 0.408; H 1.386 -2.277 -0.891; C -1.396 -2.011 -1.346; N -0.736 -0.732 -1.374; C -1.048 0.031 -2.554; H -2.489 -1.915 -1.427; H -1.068 -2.646 -2.180; H -1.174 -2.533 -0.415; H -0.776 -0.521 -3.463; H -2.119 0.270 -2.624; H -0.492 0.969 -2.560; C -2.512 0.388 1.075; N -1.150 0.843 0.960; C -0.811 1.846 1.936; H -3.214 1.227 0.990; H -2.708 -0.104 2.040; H -2.746 -0.323 0.283; H -1.435 2.741 1.815; H -0.960 1.489 2.967; H 0.232 2.141 1.829"}}, {"species": "Si(NH2)(NMe2)3", "name": "aminotris(dimethylamino)silane", "formula": "C6H20N4Si", "spin": "singlet", "starts_relaxed": {"by the learned potential": 32, "by DFT, until clearly higher": 2}, "in_PBE0-D3(BJ)": {"bonds_to_the_centre": [{"ligand": "NH2", "count": 1, "distances_Å": {"Si–N": 1.719}, "bond_order": 0.84, "relaxed_force_constant_N_per_m": 383, "ligand's_intrinsic_charge_e": -0.38}, {"ligand": "NMe2", "count": 3, "distances_Å": {"Si–N": 1.719}, "bond_order": 0.8, "relaxed_force_constant_N_per_m": 406, "ligand's_intrinsic_charge_e": -0.38}], "angles_degrees": {"N–Si–N": [104, 105, 111, 112, 113]}, "centre's_charge_e": {"intrinsic": 1.51, "Bader": 3.16}, "dipole_moment_D": 0.59, "highest_filled_level_eV": -5.91, "orbital_gap_eV": 5.64, "zero_point_energy_kJ_per_mol": 722.9, "entropy_at_298_K_J_per_mol_K": 527, "strongest_harmonic_infrared_bands_[cm⁻¹,km/mol]": [[1024, 414], [1331, 213], [2970, 478], [2975, 150], [3011, 310]], "atoms_Å": "Si 0.000 0.000 0.000; N 1.667 0.293 0.297; H 2.193 -0.255 0.957; H 2.042 1.222 0.214; C -0.517 0.413 -2.689; N -0.548 0.922 -1.344; C -0.646 2.358 -1.280; H -0.489 -0.676 -2.683; H -1.415 0.721 -3.242; H 0.354 0.772 -3.257; H -0.683 2.690 -0.242; H -1.558 2.713 -1.779; H 0.204 2.857 -1.769; C 0.877 -2.439 -1.032; N -0.096 -1.692 -0.276; C -1.309 -2.428 -0.036; H 1.766 -1.834 -1.207; H 0.484 -2.759 -2.009; H 1.179 -3.347 -0.495; H -1.835 -2.682 -0.968; H -1.991 -1.849 0.588; H -1.098 -3.371 0.485; C -0.604 0.304 2.677; N -1.006 0.487 1.308; C -2.405 0.795 1.170; H 0.471 0.134 2.742; H -1.111 -0.550 3.150; H -0.836 1.193 3.277; H -2.654 1.736 1.679; H -3.047 0.015 1.606; H -2.667 0.898 0.117"}}, {"species": "propene", "name": "propene", "formula": "C3H6", "smiles": "C=CC", "spin": "singlet"}], "run_times": ["search over shapes, conformers and spins, with the learned potential OrbMol-v2, 3 runs (9 to 40 atoms): 18 to 420 s each on 4 vCPUs (AMD EPYC).", "PBE0-D3(BJ) relaxations and vibrations, in the DFT code, 2 runs (31 to 40 atoms): 102 to 326 s each on 16 vCPUs (AMD EPYC).", "single points in four functionals, with PBE0's charges and bond orders, in the DFT code, 3 runs (31 to 40 atoms): 76 to 285 s each on 16 vCPUs (AMD EPYC).", "PBE0-D3(BJ) relaxations and vibrations, in the DFT code (9 atoms): 12 s on 4 vCPUs (AMD EPYC).", "single points in four functionals, with PBE0's charges and bond orders, in the DFT code (9 atoms): 27 s on 4 vCPUs (AMD EPYC).", "CCSD(T) in a triple-zeta basis, and MP2 in a quadruple-zeta one, in the DFT code, 3 runs (31 to 40 atoms): 42 to 100 s each on one H200.", "CCSD(T) in a triple-zeta basis, and MP2 in a quadruple-zeta one, in the DFT code (9 atoms): 7 s on 8 vCPUs (AMD EPYC).", "search for the saddle point, with the learned potential OrbMol-v2 (40 atoms): 2,074 s on 4 vCPUs (AMD EPYC).", "PBE0-D3(BJ) saddle search and vibrations, in the DFT code (40 atoms): 361 s on 16 vCPUs (Intel Xeon)."]}